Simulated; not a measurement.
{"formula": "YRhGa2", "space_group": "Cmcm", "property": "plasma frequency and Fermi velocity", "method": {"name": "r²SCAN", "program": "The DFT code and BoltzTraP2 26.3.1", "known_error": "In our tests on 28 metals, its plasma frequencies missed the measured ones by 13% in the median and were mostly too high, most of all in the magnets Fe and FeSn, at 1.7 and 2.6 times the measured."}, "notes": ["BoltzTraP2 interpolated the bands from 1623 irreducible k-points. The sums over the Fermi surface are at 300 K, without spin–orbit coupling. The plasma frequency is Drude's, unscreened. All electrons are taken to have one mean free path λ, which isn't calculated. Correlations that make electrons heavier are left out."], "structure": {"cell": {"a": 4.31, "b": 10.047, "c": 6.677}, "sites": [["Y", "4c", 0, 0.0803, 0.25], ["Rh", "4c", 0, 0.7967, 0.25], ["Ga", "8f", 0, 0.3636, 0.0558]], "relaxed_in": "r²SCAN", "starting_structure": "a calculated one from the Alexandria database"}, "values": {"plasma_frequency_eV": 4.77, "rms_fermi_velocity_1e5_m_per_s": 4.99, "resistivity_times_mean_free_path_1e-16_ohm_m2": 11.8, "lowest_plasma_frequency_eV": 4.45, "highest_plasma_frequency_eV": 5.26, "resistivity_times_mean_free_path_along_best_axis_1e-16_ohm_m2": 10.3, "resistivity_times_mean_free_path_along_worst_axis_1e-16_ohm_m2": 12.9}, "ground_state": {"method": "r²SCAN", "program": "dft", "energy_above_hull_meV_per_atom": 22, "magnetic_order": "none"}, "notes_on_the_results": {"notes": ["The plasma frequency is 5.26 eV along a, 4.57 along c and 4.45 along b, with a root mean square of 4.77. On their own k-mesh, these sums have 0.63 states per eV and atom at the Fermi level.", "The resistivity times λ is 10.3 × 10⁻¹⁶ Ω m² along a, 12.7 along b and 12.9 along c, with a harmonic mean of 11.8."]}, "run_times": {"this_property": ["r²SCAN single point with band energies (8 atoms, 288 k-points, bands at 108 k-points): 18 s on 4 vCPUs (AMD EPYC).", "r²SCAN single point with band energies, 6 runs (8 atoms, 288 k-points): from 6 s (bands at 240 k-points) to 27 s (bands at 1,623 k-points) on 16 vCPUs (AMD EPYC), summing to 80 s.", "BoltzTraP2, band interpolation and Boltzmann transport, 4 runs (8 atoms, 6 bands): from 9 s (108 irreducible k-points) to 22 s (1,623 irreducible k-points) on 4 vCPUs (AMD EPYC), summing to 49 s.", "Together these used 26 vCPU-minutes."]}}